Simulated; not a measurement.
{"formula": "Sr4IrSn8", "space_group": "Pmm2", "property": "electric field gradients and quadrupole couplings", "method": {"name": "r²SCAN", "program": "dft", "known_error": "These runs use's own PAW data, which differ from the ground state's."}, "notes": ["The gradients are for atoms at rest. Vzz is the tensor's principal value of largest size. A coupling is the size of eQVzz/h, for the isotope's tabulated quadrupole moment Q (Stone, IAEA, INDC(NDS)-0833, 2021). A site's number counts its element's sites in the structure's order.", "Spin–orbit coupling is left out, which can move the gradients at and beside Ir and Sn. In our tests it moved some heavy elements' by next to nothing, and Bi's in Bi₂Se₃ by over half."], "caution": "Some of these results are doubtful; see the notes after them.", "values": {"sites": {"Sr1": {"Vzz_1e21_V_per_m2": 2.49, "asymmetry": 0.28, "isotope": "87Sr", "quadrupole_coupling_size_MHz": 18.3, "highest_NQR_line_MHz": 3.04}, "Sr2": {"Vzz_1e21_V_per_m2": 2.21, "asymmetry": 0.79, "isotope": "87Sr", "quadrupole_coupling_size_MHz": 16.3, "highest_NQR_line_MHz": 2.57}, "Sr3": {"Vzz_1e21_V_per_m2": -0.94, "asymmetry": 0.68, "isotope": "87Sr", "quadrupole_coupling_size_MHz": 6.93, "highest_NQR_line_MHz": 1.11}, "Sr4": {"Vzz_1e21_V_per_m2": 1.06, "asymmetry": 0.06, "isotope": "87Sr", "quadrupole_coupling_size_MHz": 7.82, "highest_NQR_line_MHz": 1.3}, "Ir": {"Vzz_1e21_V_per_m2": -10.0, "asymmetry": 0.15, "Vzz_axis": "along c (towards a neighbouring Sn)", "isotope": "191Ir", "quadrupole_coupling_size_MHz": 198, "highest_NQR_line_MHz": 99.5}, "Sn1": {"Vzz_1e21_V_per_m2": -9.69, "asymmetry": 0.8}, "Sn2": {"Vzz_1e21_V_per_m2": -10.1, "asymmetry": 0.63}, "Sn3": {"Vzz_1e21_V_per_m2": -14.2, "asymmetry": 0.82}, "Sn4": {"Vzz_1e21_V_per_m2": 25.8, "asymmetry": 0.81}, "Sn5": {"Vzz_1e21_V_per_m2": 6.01, "asymmetry": 0.24}, "Sn6": {"Vzz_1e21_V_per_m2": 27.5, "asymmetry": 0.53}, "Sn7": {"Vzz_1e21_V_per_m2": -11.6, "asymmetry": 0.69}, "Sn8": {"Vzz_1e21_V_per_m2": -3.33, "asymmetry": 0.01}}}, "structure": {"cell": {"a": 4.767, "b": 4.784, "c": 17.112}, "sites": [["Sr", "1a", 0, 0, 0], ["Sr", "1b", 0, 0.5, 0.1726], ["Sr", "1c", 0.5, 0, 0.4807], ["Sr", "1d", 0.5, 0.5, 0.7032], ["Ir", "1a", 0, 0, 0.7967], ["Sn", "1a", 0, 0, 0.3233], ["Sn", "1a", 0, 0, 0.6435], ["Sn", "1b", 0, 0.5, 0.5412], ["Sn", "1b", 0, 0.5, 0.8577], ["Sn", "1c", 0.5, 0, 0.2033], ["Sn", "1c", 0.5, 0, 0.8625], ["Sn", "1d", 0.5, 0.5, 0.3217], ["Sn", "1d", 0.5, 0.5, 0.9861]], "relaxed_in": "r²SCAN", "starting_structure": "a calculated one from the Alexandria database"}, "ground_state": {"method": "r²SCAN", "program": "dft", "energy_above_hull_meV_per_atom": 128, "magnetic_order": "none"}, "notes_on_the_results": {"notes": ["By Löwdin's projections in the DFT code, Ir's d orbitals hold 8.23 electrons, and dxy + dx²−y² − (dxz + dyz)/2 − dz² is −0.10, with z along the axis of Vzz. These counts move charge from anions to cations, so they compare only between sites with like neighbours, and to about 0.03 electron. A positive imbalance makes Vzz more positive, but uneven p orbitals, which aren't counted, often outweigh it.", "The gradient at Ir is less sure than the known error says.", "At Sr1, Sr2, Sr3, Sr4, Sn1, Sn2, Sn3, Sn4, Sn5, Sn6, Sn7 and Sn8, a coarser mesh of k-points may change the gradient by up to a quarter, or by 0.04 × 10²¹ V/m² where it is small.", "Where the asymmetry is near 1, Vzz's sign and axis say little."]}, "run_times": {"this_property": ["r²SCAN single point with electric field gradients (13 atoms, 484 k-points): 3.0 min on 4 vCPUs (Intel Xeon).", "r²SCAN single point with electric field gradients on a coarser k-mesh as a check (13 atoms, 256 k-points): 62 s on 4 vCPUs (Intel Xeon).", "r²SCAN single point (13 atoms, 224 k-points): 50 s on 16 vCPUs (Intel Xeon).", "Together these used 30 vCPU-minutes."]}}